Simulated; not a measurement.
{"formula": "Zr4Co3Ru", "space_group": "Pmmm", "property": "electric field gradients and quadrupole couplings", "method": {"name": "r²SCAN", "program": "dft", "known_error": "In our tests on 74 crystals, none a known magnet or with a U, 83 quadrupole couplings lay typically 10% from the measured ones, but small ones can be far off, and in four salts with nearly degenerate d orbitals Fe's Mössbauer splittings were mostly 1.6 to 3 times too large."}, "notes": ["The gradients are for atoms at rest. Vzz is the tensor's principal value of largest size. A coupling is the size of eQVzz/h, for the isotope's tabulated quadrupole moment Q (Stone, IAEA, INDC(NDS)-0833, 2021). A site's number counts its element's sites in the structure's order.", "The gradients are those of the magnetic state, whose order, uneven filling of the orbitals or slight distortion can give a site a gradient or an asymmetry that the structure's symmetry forbids. Where it makes a site's atoms differ, the largest is given. An NQR line leaves out the hyperfine field of that order, which would split it.", "The remaining notes are on the crystal's structure and ground state.", "r²SCAN puts the magnetic metals Cr, Fe and Co too low in energy beside many of their compounds, so one that has been made can seem unstable, most of all where that element is among its competing phases.", "r²SCAN can give a metal moments that are too large, or that the real one lacks, and can choose the wrong order."], "caution": "Some of these results are doubtful; see the notes after them.", "structure": {"cell": {"a": 3.214, "b": 4.564, "c": 9.134}, "sites": [["Zr", "1a", 0, 0, 0], ["Zr", "1c", 0, 0, 0.5], ["Zr", "2r", 0, 0.5, 0.2471], ["Co", "1f", 0.5, 0.5, 0], ["Co", "2s", 0.5, 0, 0.2488], ["Ru", "1h", 0.5, 0.5, 0.5]], "relaxed_in": "r²SCAN", "starting_structure": "a calculated one from the Alexandria database"}, "values": {"sites": {"Zr1": {"Vzz_1e21_V_per_m2": -0.84, "asymmetry": 0.12, "isotope": "91Zr", "quadrupole_coupling_size_MHz": 3.57, "highest_NQR_line_MHz": 1.07}, "Zr2": {"Vzz_1e21_V_per_m2": -2.76, "asymmetry": 0.88, "isotope": "91Zr", "quadrupole_coupling_size_MHz": 11.8, "highest_NQR_line_MHz": 3.17}, "Zr3": {"Vzz_1e21_V_per_m2": 1.19, "asymmetry": 0.99, "isotope": "91Zr", "quadrupole_coupling_size_MHz": 5.06, "highest_NQR_line_MHz": 1.34}, "Co1": {"Vzz_1e21_V_per_m2": -0.32, "asymmetry": 0.49, "Vzz_axis": "along b", "isotope": "59Co", "quadrupole_coupling_size_MHz": 3.25, "highest_NQR_line_MHz": 0.68}, "Co2": {"Vzz_1e21_V_per_m2": -0.3, "asymmetry": 0.58, "Vzz_axis": "along a", "isotope": "59Co", "quadrupole_coupling_size_MHz": 3.05, "highest_NQR_line_MHz": 0.631}, "Ru": {"Vzz_1e21_V_per_m2": -1.5, "asymmetry": 0.43, "isotope": "101Ru", "quadrupole_coupling_size_MHz": 16.7, "highest_NQR_line_MHz": 4.85}}}, "ground_state": {"method": "r²SCAN", "program": "dft", "energy_above_hull_meV_per_atom": 8, "magnetic_order": "ferromagnetic"}, "notes_on_the_results": {"notes": ["At Co1, a coarser mesh of k-points changes the gradient by 12%.", "By Löwdin's projections, Co1's d orbitals hold 7.76 electrons, and dxy + dx²−y² − (dxz + dyz)/2 − dz² is 0.00, with z along the axis of Vzz; Co2's d orbitals hold 7.77 electrons, and dxy + dx²−y² − (dxz + dyz)/2 − dz² is 0.00, with z along the axis of Vzz. These counts move charge from anions to cations, so they compare only between sites with like neighbours, and to about 0.03 electron. A positive imbalance makes Vzz more positive, but uneven p orbitals, which aren't counted, often outweigh it.", "At Zr1, Zr2, Zr3 and Ru, a coarser mesh of k-points may change the gradient by up to a quarter, or by 0.04 × 10²¹ V/m² where it is small.", "Where the asymmetry is near 1, Vzz's sign and axis say little."]}, "run_times": {"this_property": ["r²SCAN single point with electric field gradients, 2 runs (8 atoms, spin-polarised): 60 s (1,400 k-points) and 2.1 min (2,940 k-points) on 16 vCPUs (AMD EPYC).", "r²SCAN single point (8 atoms, 672 k-points, spin-polarised): 42 s on 16 vCPUs (AMD EPYC).", "Together these used 62 vCPU-minutes."]}}